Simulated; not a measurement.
{"formula": "NaF", "space_group": "Fm-3m", "property": "the electronic and static permittivities, Born charges and optical vibrations at Γ", "method": {"name": "the dielectric response, starting from the crystal as relaxed in r²SCAN+D4", "program": "our DFT code", "run_in": "r²SCAN+D4", "as_run": ["Our DFT code calculated the response to a field by perturbation theory in r²SCAN, and the vibrations at Γ from displacements in r²SCAN+D4, for the relaxed crystal."], "by_quantity": ["birefringence: r²SCAN, of the electrons alone, at long wavelengths; in size", "electronic permittivity: r²SCAN", "refractive index: r²SCAN, of the electrons alone, at long wavelengths"], "in_general": "Perturbation theory gives the electronic permittivity and, except in most magnets, the Born charges. Where it can't take the ground state's functional, another stands in. Harmonic vibrations give the ions' part. Against measurements, r²SCAN's electronic permittivity was typically 5% off (HSE06's 2%), at worst 31% high or 66% low, and the top frequency 3%. Across 120 crystals, r²SCAN's static permittivity was typically 4% off below 20, and 21% above. Our DFT code gives the electrons' response and force constants. A repeat uses VASP. Our own scripts take slopes where runs give only forces or Berry phases, impose symmetry and sum rules, find the modes, and apply Gonze and Lee's formulas."}, "notes": ["Our DFT code calculated the response to a field by perturbation theory in r²SCAN, and the vibrations at Γ from displacements in r²SCAN+D4, for the relaxed crystal."], "structure": {"cell": {"a": 4.586}, "sites": [["Na", "4a", 0, 0, 0], ["F", "4b", 0.5, 0.5, 0.5]], "relaxed_in": "r²SCAN+D4", "starting_structure": "a measured one from the Crystallography Open Database"}, "values": {"electronic_permittivity": "1.82 (in r²SCAN)", "static_permittivity": 4.6, "refractive_index": "1.348 (in r²SCAN)", "birefringence": "0 (in r²SCAN)", "lowest_optical_vibration_at_Γ_in_cm⁻¹": 265, "highest_vibration_at_Γ_without_the_longitudinal_shift_in_cm⁻¹": 265, "highest_vibration_at_Γ_with_the_longitudinal_shift_in_cm⁻¹": 423}, "notes_on_the_results": {"notes": ["Electronic permittivity ε∞, with the ions held: 1.82. Well below the gap and above the vibrations, the mean gives a refractive index of 1.348.", "Born charges in e, as means over directions: Na +1.00, F −1.00.", "Static permittivity, with the ions free and the cell held: 4.61. The ions' part comes from the vibration at 265 cm⁻¹, whose kinetic energy is 55% F and 45% Na.", "Optical vibrations at Γ, without the longitudinal shift, in cm⁻¹: 265* (×3). Those marked * are infrared-active. With the field that a long polar wave brings, the highest frequency in any direction is 423 cm⁻¹."]}, "run_times": {"this_calculation": ["Our DFT code, r²SCAN+D4 finite-difference Γ-point phonons with their ground state (2 atoms, 7×7×7 k-mesh): 4 s on 4 vCPUs (Intel Xeon).", "Our DFT code, r²SCAN DFPT permittivity and Born charges with their ground state (2 atoms, 7×7×7 k-mesh): 2 s on 4 vCPUs (Intel Xeon).", "Together these used 24 vCPU-seconds."]}}